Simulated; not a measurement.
{"formula": "KCd2Cl5", "space_group": "Cmcm", "property": "Bader charges", "method": {"name": "r²SCAN+rVV10, with Bader's analysis of the density", "program": "our DFT code", "known_error": "In our tests on over 100 crystals, our DFT code's and VASP's mean charges of an element differed by 0.01 e in the median, and by about 0.3 e at most, in perchlorates, where our DFT code's match a calculation with all the electrons."}, "notes": ["A Bader charge is not an oxidation state: in a salt it's usually smaller, and in an alloy it also counts how the atoms share the space.", "Our own script averages the atoms' charges, and gives any maximum of the density on a bond between two like atoms of a non-metal or metalloid to those atoms.", "The remaining notes are on the crystal's structure and ground state.", "The gap of a halide in r²SCAN+rVV10 is typically 25 to 35% too narrow, by our tests."], "structure": {"cell": {"a": 5.37, "b": 11.877, "c": 12.895}, "sites": [["K", "4c", 0, 0.0113, 0.25], ["Cd", "8f", 0, 0.3517, 0.0588], ["Cl", "4c", 0, 0.2772, 0.25], ["Cl", "8f", 0, 0.1571, 0.5384], ["Cl", "8f", 0, 0.445, 0.624]], "relaxed_in": "r²SCAN+rVV10", "starting_structure": "a calculated one from the Alexandria database"}, "values": {"mean_charges_e": {"K": 0.88, "Cd": 1.22, "Cl": -0.66}, "mean_basin_volumes_Å3": {"K": 21.5, "Cd": 15.9, "Cl": 30.1}}, "ground_state": {"method": "r²SCAN+rVV10", "program": "our DFT code", "energy_above_hull_meV_per_atom": 36, "magnetic_order": "none"}, "run_times": {"this_property": ["Our DFT code, r²SCAN+rVV10 single point with Bader charges (16 atoms, 147 k-points): 15 s on 16 vCPUs (Intel Xeon)."]}}